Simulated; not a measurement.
{"formula": "Ni3IrGe2", "space_group": "Pmc2_1", "property": "optical response and colour of a metal", "method": {"name": "r²SCAN", "program": "dft", "known_error": "In our tests on 21 metals, its reflectance near 633 nm missed the measured one by 4 percentage points in the median, but by 19 to 28 in copper, TiN and AuAl₂, and in an earlier test by 38 in VN."}, "notes": ["The spectrum is that of independent particles, without local fields or spin–orbit coupling. The free electrons' damping isn't calculated, but taken as 0.1 eV. The transitions between bands are smeared by 0.1 eV, and their lifetimes, which would smooth peaks and dips, are left out.", "A reflectance is a flat surface's at normal incidence, and the colour is that of its mirror reflection in daylight. They and ε are means over polarisations. The film is free-standing and has that mean ε, and the sunlight is AM1.5G. The sphere is far smaller than the wavelength, and a value for a range is a mean over photon energy.", "The lowest plasmon is taken as the first energy at which ε₁ rises through zero with an ε₂ under 2, or under 5 if that zero is sharp. The strongest peak of energy loss can lie far higher. Over 8 eV ε₁ often grazes zero, so the plasmon can be many eV wide, and another zero could have counted. Its energy hasn't been tested against measurement."], "structure": {"cell": {"a": 3.781, "b": 7.209, "c": 5.453}, "sites": [["Ni", "2a", 0, 0.0488, 0], ["Ni", "2a", 0, 0.3087, 0.3917], ["Ni", "2b", 0.5, 0.184, 0.7004], ["Ir", "2b", 0.5, 0.4439, 0.086], ["Ge", "2a", 0, 0.3585, 0.8151], ["Ge", "2b", 0.5, 0.1286, 0.2774]], "relaxed_in": "r²SCAN", "starting_structure": "a calculated one from the Alexandria database"}, "values": {"unscreened_plasma_energy_of_free_electrons_eV": 2.67, "least_unscreened_plasma_energy_over_polarisations_eV": 1.9, "polarisation_of_plasmon_and_onset": "along a", "lowest_plasmon_eV": 21.78, "interband_onset_eV": null, "reflectance_percent": {"450 nm": 49, "550 nm": 52, "633 nm": 54, "650 nm": 54}, "permittivity_at_633_nm": {"ε1": 0.8, "ε2": 20}, "interband_ε2": {"0.5 eV": 55, "0.75 eV": 52, "1 eV": 42, "1.25 eV": 36, "1.5 eV": 28, "2 eV": 20, "3 eV": 13, "5 eV": 9.4}, "colour_CIELAB": {"L*": 77, "a*": 0, "b*": 3, "C*": 3}, "sunlight_absorbed_by_an_opaque_piece_percent": 44, "daylight_through_a_10_nm_film_percent": 24, "width_of_hyperbolic_range_eV": 0.0, "absorption_of_a_small_sphere_in_water_um2_per_um3": {"400 to 700 nm": 15, "700 to 1350 nm": 4.5}, "mean_interband_ε2_from_800_to_2500_nm": 42}, "ground_state": {"method": "r²SCAN", "program": "dft", "energy_above_hull_meV_per_atom": 32, "magnetic_order": "none"}, "notes_on_the_results": {"notes": ["The free electrons' plasma energy is 2.67 eV (3.3 along a, 1.9 along b and 2.6 along c). The plasmon is given for light polarised along a, where the crystal conducts best. That polarisation's ε₁ first rises through zero at 0.40 eV, but with an ε₂ of 72 that is too damped to count as a plasmon. The lowest zero that is sharp, or has little loss, is the plasmon at 21.78 eV.", "Up to 8 eV, the mean ε₂ of the transitions between bands has a local peak of 11 at 5.8 eV. For light polarised along a, the ε₂ of the transitions between bands is already over 1 at 0.3 eV, the lowest energy that is looked at, so no onset is given. A clear window, in which it stays under 1 just above the plasmon, is looked for only where the plasmon lies under 5 eV.", "At 633 nm, by axis, ε is 0.22 + 23i along a, −2.3 + 19i along b and 4.5 + 20i along c. Depending on the polarisation, it reflects 55% along a, 55% along b and 50% along c, a contrast of 5 points.", "The absorption of a small sphere of it in water has no strong, clear peak between 0.5 and 5 eV, but rises to 37 μm² per μm³ by 5 eV. The sphere's plasmon needs ε₁ near −3.5 and a small ε₂.", "From 1.02 eV to 3.27 eV, ε₁ is negative for one polarisation and positive for another, and that is the widest of several such stretches. But to count as hyperbolic it has to be larger in size than ε₂ in both, and no such range is 0.05 eV wide. Within that stretch it comes nearest at 1.72 eV, where ε is 0.24 + 25i along a, −5.0 + 25i along b and 4.5 + 22i along c."]}, "run_times": {"this_property": ["r²SCAN single point with independent-particle optics (12 atoms, 400 k-points, 200-point k-mesh for the optics, 189 bands, k·p interpolation between the k-points): 4.2 min on 4 vCPUs (AMD EPYC)."]}}